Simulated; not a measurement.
{"material": "amorphous MgTiO₃ on Si", "family": "amorphous insulators on silicon, germanium and other cubic channels", "design": {"channel": "Si", "host": "Mg", "guest": "Ti", "share": 0.5, "nitrogen": 0}, "what": "one cell of amorphous MgTiO₃", "formula": "Mg23Ti23O69", "method": "Quenched from the melt with the learned potential PET-MAD, which also gave the vibrations, and relaxed with its cell in r²SCAN (our DFT code). The gap with vibrations is from one snapshot, so its difference from the gap at rest is noisy. A gap is at Γ. It passes over one filled level for every 20 anions, and up to as many empty ones that are spread over fewer than ten atoms. The optical permittivity is from r²SCAN in VASP.", "check_against_measurements": {"summary": "This method failed its check, against internal photoemission from one group on 12 channels and photoemission from seven groups on silicon. Between channels, a change in the insulator's conduction edge over the channel's valence edge was 0.68 eV off (root mean square), where 0.5 was allowed and predicting no change gives 0.70. A change of insulator was 0.69 eV off for electrons, against 0.64, and 0.87 for holes, against 0.92. Without silica, both were about twice as far off as predicting no change. Against internal photoemission, the conduction edges of insulators other than silica lay 0.5 eV too low on silicon, on average, and 0.5 eV too high on germanium. Barriers for holes were 0.7 eV too high on average, and Al₂O₃'s and HfO₂'s on silicon 0.9 to 2.3 eV too high. Nine of the alloy channels weren't compared, SiGe among them. The channel's gap, which the barrier for electrons subtracts, is unchecked, as are the density, the permittivity and the bonds.", "properties": {}}, "caveats": ["By our own rule, a cell is partly crystallised if its cations' strongest Bragg peak is over half a perfect crystal's. Glassy ones have 0.15 to 0.4 of it, and some lie between.", "The hybrid's gaps of these glasses can miss those of real films by about 2 eV either way. Silica's is 9.9 eV against a measured 8.9 (Afanas'ev and Stesmans, 2000)."], "quench_ps": 15.0, "partly_crystallised": false, "density_g_cm3": 3.372, "optical_permittivity_zz": 4.011, "gap_ev": {"r2scan": 3.286, "hse06": 4.541, "dielectric_dependent_pbe0": 5.306, "dielectric_dependent_pbe0_with_vibrations": 5.116}, "cations": {"Mg": {"anions_around": 4.87, "median_bond_angstrom": 2.045}, "Ti": {"anions_around": 5.391, "median_bond_angstrom": 1.936}}, "largest_force_left_ev_angstrom": 0.053, "structure_from_learned_potential": {"lattice_angstrom": [[11.089, 0.0, 0.0], [0.0, 11.089, 0.0], [0.0, 0.0, 11.089]], "sites_fractional": [["Mg", 0.8626, 0.4237, 0.5074], ["O", 0.3907, 0.3745, 0.2494], ["O", 0.6882, 0.0795, 0.3967], ["O", 0.4976, 0.5904, 0.7537], ["O", 0.303, 0.0459, 0.472], ["O", 0.298, 0.2105, 0.8108], ["Mg", 0.1778, 0.7297, 0.4688], ["Mg", 0.7899, 0.5052, 0.2273], ["O", 0.8715, 0.021, 0.5957], ["Ti", 0.6796, 0.8057, 0.5765], ["O", 0.2778, 0.448, 0.9518], ["O", 0.9911, 0.8538, 0.116], ["Ti", 0.2207, 0.2802, 0.9284], ["Ti", 0.524, 0.9382, 0.0558], ["Ti", 0.8576, 0.6028, 0.9388], ["O", 0.463, 0.4348, 0.4995], ["O", 0.0751, 0.3646, 0.8779], ["Ti", 0.3258, 0.8016, 0.9549], ["O", 0.7337, 0.8663, 0.4206], ["O", 0.573, 0.2387, 0.0674], ["Mg", 0.2404, 0.086, 0.1014], ["Mg", 0.6437, 0.2437, 0.8915], ["O", 0.1702, 0.87, 0.917], ["O", 0.8251, 0.7181, 0.5808], ["Mg", 0.3994, 0.2958, 0.6798], ["Mg", 0.0073, 0.9324, 0.6758], ["O", 0.3579, 0.1021, 0.2352], ["O", 0.5624, 0.9426, 0.566], ["O", 0.2438, 0.5556, 0.2425], ["O", 0.2721, 0.5746, 0.5084], ["O", 0.4842, 0.1541, 0.6281], ["O", 0.9522, 0.8978, 0.3621], ["O", 0.1538, 0.9988, 0.2306], ["O", 0.5287, 0.2274, 0.3513], ["Ti", 0.5372, 0.0187, 0.7072], ["Ti", 0.4262, 0.5165, 0.8958], ["O", 0.1469, 0.586, 0.7011], ["O", 0.9166, 0.4202, 0.3309], ["O", 0.9929, 0.5519, 0.529], ["Mg", 0.7958, 0.174, 0.6683], ["Mg", 0.1741, 0.7268, 0.2099], ["O", 0.1329, 0.1303, 0.9577], ["Ti", 0.6455, 0.4721, 0.7389], ["O", 0.6522, 0.9972, 0.9839], ["O", 0.3112, 0.6588, 0.8636], ["O", 0.7728, 0.2658, 0.5122], ["Ti", 0.6898, 0.2598, 0.3715], ["Mg", 0.7987, 0.7951, 0.1444], ["O", 0.1485, 0.0343, 0.6954], ["O", 0.9969, 0.3495, 0.6282], ["Mg", 0.6057, 0.7153, 0.8499], ["Mg", 0.3273, 0.6541, 0.6789], ["Ti", 0.0691, 0.4874, 0.3034], ["Ti", 0.5815, 0.5296, 0.4545], ["O", 0.8313, 0.5024, 0.0538], ["Mg", 0.2595, 0.4137, 0.1337], ["O", 0.5008, 0.5619, 0.0231], ["O", 0.9475, 0.1906, 0.7861], ["Ti", 0.4603, 0.2277, 0.192], ["Mg", 0.4747, 0.6729, 0.1629], ["Mg", 0.7582, 0.9407, 0.8545], ["O", 0.7688, 0.243, 0.2242], ["Mg", 0.4933, 0.0863, 0.4638], ["O", 0.0512, 0.7921, 0.5689], ["O", 0.4637, 0.6095, 0.3365], ["O", 0.5727, 0.6956, 0.5235], ["O", 0.7933, 0.6719, 0.2658], ["O", 0.3624, 0.9794, 0.0146], ["O", 0.6958, 0.4953, 0.5842], ["O", 0.2676, 0.8108, 0.339], ["O", 0.315, 0.7913, 0.5765], ["O", 0.7857, 0.9748, 0.1964], ["O", 0.6734, 0.0967, 0.7742], ["O", 0.9607, 0.124, 0.1184], ["O", 0.6706, 0.4369, 0.3479], ["O", 0.7954, 0.1865, 0.9765], ["Ti", 0.9888, 0.9873, 0.2244], ["O", 0.7601, 0.3434, 0.7733], ["Ti", 0.8483, 0.0168, 0.4341], ["Ti", 0.9567, 0.1259, 0.9455], ["Ti", 0.1491, 0.4695, 0.5756], ["O", 0.234, 0.3452, 0.6365], ["O", 0.9256, 0.9755, 0.9028], ["Ti", 0.9756, 0.6737, 0.6517], ["Ti", 0.7254, 0.1205, 0.1147], ["O", 0.7108, 0.5758, 0.8429], ["O", 0.4979, 0.8035, 0.9543], ["O", 0.5897, 0.8206, 0.1719], ["O", 0.8051, 0.76, 0.9701], ["O", 0.17, 0.4073, 0.4083], ["O", 0.0563, 0.6573, 0.3234], ["O", 0.9669, 0.788, 0.7834], ["O", 0.5157, 0.3725, 0.8119], ["Mg", 0.9538, 0.2646, 0.2348], ["Mg", 0.4262, 0.7679, 0.4411], ["O", 0.5728, 0.0554, 0.1859], ["O", 0.9299, 0.537, 0.7889], ["Ti", 0.9375, 0.3688, 0.779], ["O", 0.9446, 0.1205, 0.3504], ["Mg", 0.2483, 0.0315, 0.8487], ["O", 0.474, 0.9253, 0.355], ["Mg", 0.1181, 0.2075, 0.678], ["Mg", 0.1399, 0.5481, 0.8758], ["Ti", 0.298, 0.9768, 0.3307], ["Mg", 0.2869, 0.9529, 0.6212], ["O", 0.6632, 0.843, 0.7432], ["O", 0.3939, 0.9609, 0.7685], ["O", 0.0859, 0.3851, 0.1727], ["O", 0.0325, 0.6536, 0.9748], ["Mg", 0.8976, 0.7277, 0.3946], ["Ti", 0.014, 0.8166, 0.9461], ["O", 0.3066, 0.2502, 0.069], ["Ti", 0.3366, 0.4878, 0.3657], ["Ti", 0.6313, 0.9342, 0.2991], ["O", 0.3138, 0.7434, 0.1012]]}, "structure_after_r2scan": {"lattice_angstrom": [[10.799, 0.148, -0.034], [0.148, 11.087, 0.023], [-0.034, 0.023, 11.37]], "sites_fractional": [["Mg", 0.8633, 0.4196, 0.5076], ["O", 0.3941, 0.3764, 0.2456], ["O", 0.6955, 0.0772, 0.3916], ["O", 0.4888, 0.5883, 0.7475], ["O", 0.3, 0.046, 0.4697], ["O", 0.2979, 0.2083, 0.8148], ["Mg", 0.1744, 0.7329, 0.4668], ["Mg", 0.7889, 0.5042, 0.2274], ["O", 0.8766, 0.0214, 0.5944], ["Ti", 0.6787, 0.8103, 0.5722], ["O", 0.2744, 0.4478, 0.9506], ["O", 0.0013, 0.8413, 0.1203], ["Ti", 0.2207, 0.2781, 0.9319], ["Ti", 0.5288, 0.9379, 0.0551], ["Ti", 0.8517, 0.6056, 0.9364], ["O", 0.463, 0.4358, 0.4882], ["O", 0.0724, 0.3603, 0.8793], ["Ti", 0.3251, 0.7997, 0.963], ["O", 0.7396, 0.8645, 0.4203], ["O", 0.5747, 0.2355, 0.0659], ["Mg", 0.2422, 0.0858, 0.102], ["Mg", 0.6404, 0.2444, 0.8914], ["O", 0.1696, 0.8704, 0.9171], ["O", 0.8244, 0.7171, 0.5821], ["Mg", 0.399, 0.2921, 0.6915], ["Mg", 0.0104, 0.9301, 0.6818], ["O", 0.3548, 0.1057, 0.2375], ["O", 0.565, 0.9495, 0.56], ["O", 0.2405, 0.5574, 0.2409], ["O", 0.2695, 0.5764, 0.506], ["O", 0.4871, 0.1582, 0.6246], ["O", 0.9608, 0.8948, 0.3624], ["O", 0.154, 0.9967, 0.2232], ["O", 0.5289, 0.2261, 0.3511], ["Ti", 0.5435, 0.0208, 0.7032], ["Ti", 0.4217, 0.5184, 0.8991], ["O", 0.1519, 0.5815, 0.7018], ["O", 0.9184, 0.4169, 0.3342], ["O", 0.9921, 0.548, 0.5352], ["Mg", 0.7962, 0.1721, 0.6685], ["Mg", 0.1642, 0.7339, 0.2125], ["O", 0.134, 0.1297, 0.9621], ["Ti", 0.6409, 0.477, 0.7378], ["O", 0.6589, 0.9997, 0.9879], ["O", 0.3116, 0.6622, 0.8672], ["O", 0.7723, 0.262, 0.5128], ["Ti", 0.6909, 0.2589, 0.3725], ["Mg", 0.7999, 0.7892, 0.143], ["O", 0.1513, 0.0329, 0.6986], ["O", 0.9913, 0.3451, 0.6318], ["Mg", 0.5843, 0.7221, 0.8259], ["Mg", 0.3219, 0.6563, 0.6781], ["Ti", 0.0705, 0.4878, 0.3035], ["Ti", 0.5832, 0.5317, 0.453], ["O", 0.822, 0.5131, 0.0539], ["Mg", 0.2596, 0.4186, 0.1311], ["O", 0.4952, 0.5579, 0.0265], ["O", 0.9471, 0.1875, 0.7881], ["Ti", 0.4612, 0.2253, 0.1911], ["Mg", 0.4778, 0.6717, 0.1653], ["Mg", 0.7584, 0.9287, 0.8611], ["O", 0.7672, 0.2448, 0.2249], ["Mg", 0.49, 0.0908, 0.4635], ["O", 0.0531, 0.7901, 0.5771], ["O", 0.4649, 0.6127, 0.3357], ["O", 0.5737, 0.6986, 0.5218], ["O", 0.7909, 0.6704, 0.2656], ["O", 0.3622, 0.98, 0.0126], ["O", 0.6936, 0.4934, 0.587], ["O", 0.2641, 0.8135, 0.3407], ["O", 0.3172, 0.7924, 0.5748], ["O", 0.7913, 0.9681, 0.196], ["O", 0.6756, 0.0966, 0.7776], ["O", 0.95, 0.1204, 0.1182], ["O", 0.6746, 0.4378, 0.3511], ["O", 0.7952, 0.1966, 0.9766], ["Ti", 0.9849, 0.9828, 0.2232], ["O", 0.7559, 0.3448, 0.7741], ["Ti", 0.8567, 0.0156, 0.436], ["Ti", 0.9553, 0.1274, 0.9451], ["Ti", 0.1526, 0.4707, 0.5723], ["O", 0.2347, 0.3402, 0.6338], ["O", 0.9263, 0.9757, 0.9088], ["Ti", 0.9764, 0.6734, 0.6558], ["Ti", 0.7313, 0.1257, 0.113], ["O", 0.7038, 0.5861, 0.8384], ["O", 0.5023, 0.8038, 0.954], ["O", 0.5919, 0.8215, 0.1699], ["O", 0.8116, 0.7676, 0.9705], ["O", 0.1762, 0.4067, 0.4068], ["O", 0.0532, 0.6565, 0.3309], ["O", 0.9649, 0.7867, 0.7857], ["O", 0.5131, 0.3749, 0.8153], ["Mg", 0.9576, 0.2619, 0.2364], ["Mg", 0.4249, 0.7691, 0.4377], ["O", 0.5755, 0.0568, 0.1856], ["O", 0.9314, 0.5359, 0.7924], ["Ti", 0.9331, 0.3667, 0.7778], ["O", 0.9499, 0.1172, 0.3477], ["Mg", 0.2514, 0.0291, 0.8497], ["O", 0.476, 0.9265, 0.3526], ["Mg", 0.1202, 0.2062, 0.6799], ["Mg", 0.1301, 0.5416, 0.8698], ["Ti", 0.2964, 0.9782, 0.3306], ["Mg", 0.2911, 0.9551, 0.6187], ["O", 0.661, 0.8491, 0.7377], ["O", 0.4004, 0.9644, 0.7638], ["O", 0.0855, 0.3847, 0.1749], ["O", 0.0312, 0.6493, 0.9721], ["Mg", 0.8907, 0.7291, 0.3941], ["Ti", 0.012, 0.8131, 0.95], ["O", 0.3097, 0.2508, 0.0699], ["Ti", 0.3386, 0.4862, 0.3626], ["Ti", 0.6365, 0.9357, 0.2966], ["O", 0.3126, 0.7455, 0.1068]]}, "run_times": ["r²SCAN and HSE06 on the channel's crystal in our DFT code (8 atoms): 26 s on 16 vCPUs (Intel Xeon).", "melt, quench and vibrations of the glass with PET-MAD, 6 runs (115 atoms): 2,374 to 3,459 s each on 4 vCPUs (AMD EPYC).", "r²SCAN relaxation of the glass in our DFT code, 6 runs (115 atoms): 113 to 442 s each on 16 vCPUs (AMD EPYC, Intel Xeon).", "levels of the glass in our DFT code, once with HSE06 and twice with dielectric-dependent PBE0, 6 runs (115 atoms): 313 to 863 s each on 16 vCPUs (AMD EPYC, Intel Xeon).", "melt and quench of the insulator on the channel with PET-MAD, 10 runs (229 atoms): 734 to 1,355 s each on 16 vCPUs (AMD EPYC, Intel Xeon).", "r²SCAN relaxation of the stack in our DFT code, 10 runs (229 atoms): 130 to 315 s each on 16 vCPUs (AMD EPYC, Intel Xeon)."]}